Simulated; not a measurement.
{"material": "amorphous SiO₂/largely crystalline HfO₂ with an oxide layer of 50% Bi and 50% Rb", "family": "dipole layers between amorphous silica and largely crystalline hafnia", "design": {"dopant": "Rb", "codopant": "Bi", "share": 50}, "added_cations_1e14_per_cm2": {"Bi": 3.63, "Rb": 3.63}, "method": "Learned potentials made this structure. NEP89 quenched the two films, and PET-MAD relaxed them, and then, with every mass set to 25 u, melted the middle of the stack at 5000 K, held it at 3200 K for 4.5 ps, cooled it to 1400 K in 9 ps and then to 100 K, and relaxed it. r²SCAN at 500 eV (PAW, Γ point, dipole correction) then relaxed it for up to 12 steps, towards 0.12 eV/Å. Atoms tagged 0 stayed where the potentials put them, and those tagged 2 moved as one body. The undoped stacks' and crystalline oxides' values were calculated beforehand in the DFT code, with the same PAW files. A threshold shift is the vacuum step of a blank, which is the same stack with a layer of HfO₂, less this stack's.", "check_against_measurements": "This method missed its check: for six elements, differences between mean shifts were 0.32 V off, where 0.25 was allowed and predicting no change gives 0.44. That supports a large change's direction, and not its size. The other quantities are unchecked. No measured shift was compared for Bi. No measured shift was compared for Rb.", "limits": "There is no silicon channel, gate metal or fixed charge, and the layer was put at the interface by hand. The potentials have no explicit long-range electrostatics. PET-MAD's energies favour large dipoles more than r²SCAN's do, so it probably exaggerates differences between layers. The slab's free faces can set its gap. The melt's height is fixed by an assumed volume for each oxide, which the added thickness mostly repeats.", "note": "This is one small glass. Its step scatters from glass to glass by 0.6 to 1.2 V, depending on the layer, so only the mean of many is a prediction. A state's shares are as the DFT code divides it among the atoms, and another division would give other shares.", "zero_of_the_shifts": "The blank only adds HfO₂ to HfO₂, which should shift nothing, yet its vacuum step lies 0.26 ± 0.05 V from that of the stack with no layer, for an unknown cause. So the zero of these shifts is unsure by about that much, and those from the blank were mostly more negative than the measured ones.", "threshold_shift_of_all_cells_V": {"mean": -1.422, "standard_error": 0.084, "cells": 125, "mean_from_the_stack_with_no_layer": -1.171}, "r2SCAN": {"vacuum_step_hafnia_less_silica_eV": -0.589, "slab_gap_eV": 4.36, "highest_filled_state_shares": {"O": 0.9, "Si": 0.01, "Hf": 0.03, "Bi": 0.05, "Rb": 0.0}, "lowest_empty_state_shares": {"O": 0.37, "Si": 0.0, "Hf": 0.58, "Bi": 0.01, "Rb": 0.03}, "threshold_shift_V": -1.188, "largest_force_left_eV_per_angstrom": 0.077, "dopants": {"Bi": {"effective_coordination_number": 3.21, "oxygen_bond_angstrom": 2.133, "share_of_its_oxygens_on_Si": 0.54, "share_of_its_oxygens_on_Hf": 0.38}, "Rb": {"effective_coordination_number": 6.61, "oxygen_bond_angstrom": 3.033, "share_of_its_oxygens_on_Si": 0.57, "share_of_its_oxygens_on_Hf": 0.61}}, "Si_O_Si_bridges": 41, "oxygens_on_one_Si": 15, "O_O_bonds": 0}, "structure_from_the_learned_potentials": {"cell_angstrom": [10.5, 10.5, 30.0], "elements": "O O Si O Si Si Si O O O O Si O O O O O O O Si O Si O Si O Si Si O O Si O Si O O O O O Si O O Si O Si Si O O Si O O O O Si Si O O O Si O Si O O O O O O O O Si O Si Si O O O O O Hf O O Hf Hf Hf O O Hf O O O O O Hf O O Hf Hf Hf Hf O O O O O Hf O Hf O O O Hf O O O O O O O Hf Hf Hf Hf Hf O Hf Hf O O O O O O Hf O O Hf O O O Hf O O Hf O O O O O Bi O Rb O Bi Rb Bi O O O Rb Bi O Rb", "tags": "1010111001001001011010101001001001000011101110100000010011100111011000101121211111112112222112121211112112212112222211111121211111112111122111111111111111111111", "positions_angstrom": [[3.356, 1.297, 10.007], [4.858, 1.587, 7.658], [4.959, 6.803, 9.547], [4.294, 5.002, 6.736], [0.209, 4.658, 11.796], [3.745, 2.258, 13.001], [3.974, 4.144, 18.61], [9.667, 4.363, 6.14], [8.791, 8.791, 8.284], [4.634, 0.923, 12.604], [9.619, 6.216, 7.804], [8.195, 3.984, 6.761], [4.132, 5.826, 10.541], [8.882, 0.385, 5.189], [7.023, 5.058, 6.405], [10.047, 3.936, 10.447], [2.601, 3.229, 5.924], [4.034, 3.717, 12.229], [7.757, 2.48, 10.574], [2.325, 1.642, 6.025], [0.105, 3.598, 13.021], [7.65, 1.052, 6.035], [8.956, 1.048, 12.372], [9.894, 7.629, 8.54], [6.062, 9.098, 12.731], [5.708, 5.776, 6.993], [1.197, 8.036, 6.264], [3.07, 0.852, 20.231], [0.794, 8.129, 7.862], [0.125, 5.529, 6.71], [5.679, 8.018, 10.328], [8.999, 10.402, 8.29], [2.305, 1.253, 7.628], [3.639, 6.266, 13.05], [0.942, 1.291, 5.283], [7.701, 0.554, 7.587], [5.988, 5.991, 8.58], [3.509, 1.893, 8.535], [7.253, 10.173, 10.765], [7.89, 7.638, 11.667], [3.404, 5.168, 11.849], [0.524, 9.231, 5.412], [6.742, 8.727, 11.331], [4.988, 10.062, 13.461], [9.814, 5.948, 12.15], [8.339, 3.732, 8.358], [2.855, 7.614, 13.697], [3.242, 3.494, 8.545], [4.696, 9.592, 7.101], [5.389, 7.23, 6.331], [7.774, 2.646, 5.982], [4.857, 0.524, 6.4], [4.173, 8.086, 7.009], [7.779, 5.154, 10.65], [3.883, 7.493, 8.502], [3.593, 0.827, 5.416], [8.458, 3.848, 9.973], [1.568, 7.818, 12.743], [8.163, 6.033, 12.021], [1.544, 5.079, 7.37], [6.196, 0.616, 5.502], [1.019, 10.056, 11.219], [2.217, 1.853, 12.755], [10.295, 7.552, 10.094], [0.556, 6.672, 5.644], [9.324, 0.594, 9.713], [1.793, 5.013, 11.53], [10.387, 0.167, 5.769], [2.803, 8.039, 6.148], [2.924, 4.26, 7.14], [8.27, 0.954, 10.918], [10.269, 0.291, 7.38], [5.012, 2.744, 21.632], [8.484, 0.972, 22.02], [6.092, 4.501, 22.987], [1.542, 6.671, 18.125], [1.818, 6.247, 23.964], [5.047, 6.285, 21.412], [2.517, 9.715, 22.121], [1.809, 6.346, 20.053], [5.751, 6.471, 18.922], [5.12, 1.66, 16.005], [7.76, 2.732, 20.406], [8.512, 7.894, 22.038], [9.503, 0.999, 23.742], [8.208, 1.204, 18.266], [3.043, 8.009, 20.286], [6.091, 1.001, 22.994], [8.289, 2.748, 24.088], [3.147, 7.999, 23.925], [6.98, 6.253, 22.369], [2.483, 7.19, 15.201], [4.804, 3.143, 17.452], [1.818, 9.745, 23.968], [4.041, 7.999, 22.088], [6.981, 2.75, 22.369], [1.601, 2.79, 20.058], [8.287, 6.243, 24.084], [7.385, 6.461, 20.294], [9.49, 6.207, 18.96], [6.956, 6.557, 17.318], [7.771, 9.631, 20.426], [9.505, 4.499, 23.729], [0.514, 1.031, 20.564], [9.05, 2.608, 17.016], [3.143, 0.997, 23.915], [0.066, 2.741, 23.026], [6.995, 2.317, 16.456], [6.981, 9.751, 22.372], [8.521, 4.596, 21.938], [0.594, 4.581, 20.486], [8.286, 9.745, 24.095], [0.065, 6.246, 23.028], [0.065, 9.745, 23.037], [6.09, 8.001, 22.996], [0.778, 4.494, 24.802], [4.086, 4.515, 22.075], [4.053, 1.008, 22.061], [4.304, 10.098, 18.958], [9.129, 4.368, 19.941], [6.496, 2.627, 18.656], [8.039, 4.128, 18.198], [9.503, 7.999, 23.738], [9.031, 7.942, 20.101], [3.145, 4.501, 23.914], [5.358, 8.381, 18.815], [2.601, 6.231, 22.12], [0.468, 7.782, 20.707], [4.396, 0.244, 17.105], [5.496, 4.248, 19.468], [8.83, 5.966, 17.063], [5.011, 9.745, 21.466], [0.778, 0.999, 24.811], [9.037, 0.769, 20.008], [9.442, 4.374, 16.027], [5.658, 1.028, 19.357], [9.998, 9.568, 19.247], [1.817, 2.746, 23.962], [0.776, 7.993, 24.809], [4.122, 5.653, 17.965], [1.452, 9.686, 20.248], [3.738, 9.012, 13.685], [10.187, 2.812, 18.896], [2.515, 2.783, 22.03], [9.664, 1.704, 15.351], [3.159, 4.612, 20.171], [1.712, 8.236, 10.664], [7.485, 5.47, 13.322], [7.327, 9.427, 16.817], [5.698, 0.123, 14.785], [8.801, 2.797, 13.755], [1.795, 4.317, 15.64], [1.388, 1.535, 10.865], [2.256, 9.663, 18.466], [4.052, 2.588, 14.573], [2.557, 3.226, 18.37], [5.434, 5.41, 15.133], [1.322, 8.235, 16.807], [9.731, 7.553, 16.353], [9.754, 9.108, 13.536]]}, "structure_after_r2SCAN": {"cell_angstrom": [10.5, 10.5, 30.0], "elements": "O O Si O Si Si Si O O O O Si O O O O O O O Si O Si O Si O Si Si O O Si O Si O O O O O Si O O Si O Si Si O O Si O O O O Si Si O O O Si O Si O O O O O O O O Si O Si Si O O O O O Hf O O Hf Hf Hf O O Hf O O O O O Hf O O Hf Hf Hf Hf O O O O O Hf O Hf O O O Hf O O O O O O O Hf Hf Hf Hf Hf O Hf Hf O O O O O O Hf O O Hf O O O Hf O O Hf O O O O O Bi O Rb O Bi Rb Bi O O O Rb Bi O Rb", "tags": "1010111001001001011010101001001001000011101110100000010011100111011000101121211111112112222112121211112112212112222211111121211111112111122111111111111111111111", "positions_angstrom": [[3.351, 1.276, 9.993], [4.858, 1.587, 7.658], [4.916, 6.748, 9.549], [4.294, 5.002, 6.736], [0.14, 4.549, 11.815], [3.648, 2.137, 12.927], [3.735, 3.944, 18.568], [9.667, 4.363, 6.14], [8.791, 8.791, 8.284], [4.517, 0.78, 12.555], [9.619, 6.216, 7.804], [8.195, 3.984, 6.761], [4.061, 5.734, 10.488], [8.882, 0.385, 5.189], [7.023, 5.058, 6.405], [9.958, 3.792, 10.497], [2.601, 3.229, 5.924], [3.976, 3.585, 12.143], [7.644, 2.39, 10.5], [2.325, 1.642, 6.025], [0.046, 3.543, 13.081], [7.65, 1.052, 6.035], [8.867, 1.013, 12.352], [9.894, 7.629, 8.54], [6.041, 9.031, 12.733], [5.708, 5.776, 6.993], [1.197, 8.036, 6.264], [2.806, 0.614, 20.155], [0.794, 8.129, 7.862], [0.125, 5.529, 6.71], [5.603, 7.942, 10.377], [8.999, 10.402, 8.29], [2.305, 1.253, 7.628], [3.546, 6.117, 13.004], [0.942, 1.291, 5.283], [7.701, 0.554, 7.587], [5.988, 5.991, 8.58], [3.509, 1.893, 8.535], [7.207, 10.091, 10.732], [7.857, 7.565, 11.635], [3.333, 5.039, 11.785], [0.524, 9.231, 5.412], [6.706, 8.655, 11.33], [4.884, 9.924, 13.418], [9.753, 5.855, 12.119], [8.339, 3.732, 8.358], [2.764, 7.456, 13.664], [3.242, 3.494, 8.545], [4.696, 9.592, 7.101], [5.389, 7.23, 6.331], [7.774, 2.646, 5.982], [4.857, 0.524, 6.4], [4.173, 8.086, 7.009], [7.71, 5.07, 10.654], [3.883, 7.493, 8.502], [3.593, 0.827, 5.416], [8.383, 3.764, 9.98], [1.466, 7.674, 12.722], [8.105, 5.964, 12.01], [1.544, 5.079, 7.37], [6.196, 0.616, 5.502], [1.034, 9.97, 11.217], [2.113, 1.771, 12.67], [10.274, 7.522, 10.091], [0.556, 6.672, 5.644], [9.3, 0.558, 9.729], [1.72, 4.876, 11.48], [10.387, 0.167, 5.769], [2.803, 8.039, 6.148], [2.924, 4.26, 7.14], [8.195, 0.895, 10.906], [10.269, 0.291, 7.38], [4.748, 2.52, 21.567], [8.196, 0.758, 21.968], [5.82, 4.283, 22.927], [1.29, 6.464, 18.052], [1.545, 6.029, 23.904], [4.786, 6.076, 21.337], [2.253, 9.499, 22.063], [1.566, 6.138, 19.993], [5.491, 6.29, 18.877], [4.89, 1.485, 15.967], [7.511, 2.518, 20.35], [8.244, 7.667, 21.975], [9.23, 0.78, 23.681], [7.976, 0.994, 18.22], [2.79, 7.792, 20.219], [5.818, 0.782, 22.934], [8.016, 2.53, 24.028], [2.874, 7.781, 23.865], [6.708, 6.035, 22.308], [2.401, 7.054, 15.173], [4.565, 2.964, 17.395], [1.545, 9.526, 23.907], [3.773, 7.788, 22.035], [6.708, 2.532, 22.309], [1.346, 2.582, 19.998], [8.014, 6.025, 24.024], [7.128, 6.235, 20.228], [9.251, 6.0, 18.901], [6.725, 6.352, 17.288], [7.511, 9.409, 20.374], [9.232, 4.281, 23.668], [0.243, 0.83, 20.512], [8.836, 2.391, 17.0], [2.87, 0.778, 23.854], [-0.207, 2.523, 22.965], [6.764, 2.117, 16.423], [6.708, 9.532, 22.312], [8.25, 4.386, 21.877], [0.339, 4.376, 20.444], [8.013, 9.526, 24.034], [-0.208, 6.028, 22.968], [-0.208, 9.526, 22.977], [5.817, 7.782, 22.935], [0.505, 4.276, 24.741], [3.823, 4.296, 22.022], [3.782, 0.789, 22.007], [4.041, 9.906, 18.855], [8.88, 4.177, 19.895], [6.256, 2.436, 18.6], [7.819, 3.916, 18.138], [9.23, 7.781, 23.677], [8.79, 7.723, 20.051], [2.872, 4.282, 23.853], [5.106, 8.194, 18.715], [2.344, 6.014, 22.061], [0.219, 7.561, 20.653], [4.072, 0.068, 17.012], [5.249, 4.044, 19.428], [8.586, 5.757, 17.005], [4.751, 9.53, 21.404], [0.504, 0.781, 24.75], [8.769, 0.543, 19.97], [9.167, 4.164, 15.925], [5.398, 0.825, 19.254], [9.744, 9.354, 19.208], [1.544, 2.528, 23.902], [0.503, 7.775, 24.749], [3.867, 5.459, 17.931], [1.19, 9.478, 20.189], [3.66, 8.838, 13.576], [9.966, 2.63, 18.825], [2.251, 2.56, 21.968], [9.498, 1.541, 15.326], [2.905, 4.396, 20.115], [1.697, 8.138, 10.677], [7.407, 5.428, 13.309], [7.087, 9.209, 16.758], [5.524, -0.031, 14.774], [8.712, 2.766, 13.793], [1.637, 4.188, 15.68], [1.339, 1.435, 10.771], [1.978, 9.426, 18.393], [3.927, 2.468, 14.498], [2.325, 3.013, 18.32], [5.302, 5.198, 15.064], [1.101, 8.041, 16.748], [9.5, 7.337, 16.311], [9.696, 9.087, 13.528]]}, "run_times": ["melt and quench of 2 cells with the learned potential PET-MAD, 64 runs (160 atoms): 1,852 to 6,949 s each on 4 vCPUs (AMD EPYC, Intel Xeon).", "r²SCAN relaxation, 125 runs (160 atoms): 99 to 931 s each on 16 vCPUs (AMD EPYC, Intel Xeon).", "HSE06 single point, 3 runs (160 atoms): 389 to 431 s each on 16 vCPUs (AMD EPYC)."]}